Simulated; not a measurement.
{"formula": "La2Cu2O5", "space_group": "Pbam", "property": "Raman spectrum", "method": {"name": "harmonic modes at Γ, from force constants by displacements in r²SCAN", "program": "The DFT code, with our own scripts for the modes and their symmetries", "known_error": "In our tests on 11 magnets with a gap, ten of them with a U, half of 62 measured Raman lines were met within 1.2%, and nine in ten within 3.8%."}, "notes": ["Only a few kinds of bond are examined in naming a mode's motion, so it may also stretch others.", "Scattering by magnons is left out.", "Wavevectors q are in the reciprocal axes of the conventional cell.", "The remaining notes are on the crystal's structure and ground state.", "r²SCAN can choose the wrong magnetic order, or give one to a crystal that really has none."], "caution": "Some of these results are doubtful; see the notes after them.", "values": {"lines_allowed_by_symmetry": 24, "strongest_line_cm-1": null, "strongest_line_percent_of_area": null, "strongest_line_efficiency_1e-9_per_cm_per_sr": null, "total_efficiency_1e-9_per_cm_per_sr": null, "lines": [{"frequency_cm-1": 64, "symmetry": "Ag", "kinetic_energy_and_motion": "La 86%"}, {"frequency_cm-1": 70, "symmetry": "B3g", "kinetic_energy_and_motion": "La 97%"}, {"frequency_cm-1": 81, "symmetry": "B2g", "kinetic_energy_and_motion": "La 88%"}, {"frequency_cm-1": 109, "symmetry": "B1g", "kinetic_energy_and_motion": "La 76%, Cu 23%"}, {"frequency_cm-1": 134, "symmetry": "Ag", "kinetic_energy_and_motion": "La 73%, Cu 18%"}, {"frequency_cm-1": 140, "symmetry": "B1g", "kinetic_energy_and_motion": "La 48%, Cu 43%"}, {"frequency_cm-1": 151, "symmetry": "Ag", "kinetic_energy_and_motion": "Cu 70%, O 16%"}, {"frequency_cm-1": 166, "symmetry": "B2g", "kinetic_energy_and_motion": "Cu 68%, O 21%"}, {"frequency_cm-1": 170, "symmetry": "B1g", "kinetic_energy_and_motion": "La 63%, Cu 29%"}, {"frequency_cm-1": 184, "symmetry": "B3g", "kinetic_energy_and_motion": "Cu 83%, O 16%"}, {"frequency_cm-1": 194, "symmetry": "Ag", "kinetic_energy_and_motion": "O 46%, Cu 45%"}, {"frequency_cm-1": 211, "symmetry": "B1g", "kinetic_energy_and_motion": "Cu 64%, O 35%"}, {"frequency_cm-1": 225, "symmetry": "Ag", "kinetic_energy_and_motion": "O 90%"}, {"frequency_cm-1": 292, "symmetry": "Ag", "kinetic_energy_and_motion": "O 88%"}, {"frequency_cm-1": 299, "symmetry": "B1g", "kinetic_energy_and_motion": "O 92%"}, {"frequency_cm-1": 310, "symmetry": "B1g", "kinetic_energy_and_motion": "O 81%, Cu 17%"}, {"frequency_cm-1": 324, "symmetry": "Ag", "kinetic_energy_and_motion": "O 69%, Cu 25%"}, {"frequency_cm-1": 325, "symmetry": "B3g", "kinetic_energy_and_motion": "O 93%"}, {"frequency_cm-1": 334, "symmetry": "B2g", "kinetic_energy_and_motion": "O 85%"}, {"frequency_cm-1": 416, "symmetry": "B1g", "kinetic_energy_and_motion": "O 82%"}, {"frequency_cm-1": 492, "symmetry": "Ag", "kinetic_energy_and_motion": "O 82%, Cu 18%; stretches Cu–O"}, {"frequency_cm-1": 574, "symmetry": "B1g", "kinetic_energy_and_motion": "O 92%; stretches Cu–O"}, {"frequency_cm-1": 580, "symmetry": "B3g", "kinetic_energy_and_motion": "O 88%; stretches Cu–O"}, {"frequency_cm-1": 584, "symmetry": "B2g", "kinetic_energy_and_motion": "O 89%; stretches Cu–O"}], "optical_modes_by_where_symmetry_allows_them": {"Raman": "8Ag + 8B1g + 4B2g + 4B3g", "infrared": "4B1u + 9B2u + 9B3u", "neither Raman nor infrared": "5Au"}}, "structure": {"cell": {"a": 5.473, "b": 10.503, "c": 3.883}, "sites": [["La", "4g", 0.193, 0.1382, 0], ["Cu", "4h", 0.2056, 0.3945, 0.5], ["O", "2b", 0, 0, 0.5], ["O", "4g", 0.2139, 0.3964, 0], ["O", "4h", 0.0766, 0.7113, 0.5]], "relaxed_in": "r²SCAN", "starting_structure": "a measured one from the Crystallography Open Database"}, "ground_state": {"method": "r²SCAN", "program": "dft", "energy_above_hull_meV_per_atom": 13, "magnetic_order": "antiferromagnetic"}, "notes_on_the_results": {"notes": ["The lines' areas aren't calculated. The DFT code gives a magnet's only in a GGA, and in PBEsol without a U this one has no gap, or almost none.", "Its harmonic spectrum, by frozen waves, has a mode of 34i cm⁻¹ at q = (0, 0, 1/2), so the crystal may distort at 0 K, and all of this is for the undistorted structure.", "The remaining notes are on the crystal's structure and ground state.", "Without a U, the gap in r²SCAN of a compound with moments on an open d shell can be several times too narrow."]}, "run_times": {"this_property": ["r²SCAN finite-difference Γ-point phonons with their ground state, 2 runs (36 atoms, spin-polarised): 43 min (48 k-points) and 2.0 h (210 k-points) on 16 vCPUs (AMD EPYC).", "PBEsol single point (36 atoms, 24 k-points, spin-polarised): 28 s on 4 vCPUs (AMD EPYC).", "Together these used 44 vCPU-hours."]}}